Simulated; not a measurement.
{"formula": "CoPd2Se4", "space_group": "Imma", "property": "optical response and colour of a metal", "method": {"name": "r²SCAN", "program": "dft", "known_error": "In our tests on 21 metals, its reflectance near 633 nm missed the measured one by 4 percentage points in the median, but by 19 to 28 in copper, TiN and AuAl₂, and in an earlier test by 38 in VN."}, "notes": ["The spectrum is that of independent particles, without local fields or spin–orbit coupling. The free electrons' damping isn't calculated, but taken as 0.1 eV. The transitions between bands are smeared by 0.1 eV, and their lifetimes, which would smooth peaks and dips, are left out.", "A reflectance is a flat surface's at normal incidence, and the colour is that of its mirror reflection in daylight. They and ε are means over polarisations. The film is free-standing and has that mean ε, and the sunlight is AM1.5G. The sphere is far smaller than the wavelength, and a value for a range is a mean over photon energy.", "The lowest plasmon is taken as the first energy at which ε₁ rises through zero with an ε₂ under 2, or under 5 if that zero is sharp. The strongest peak of energy loss can lie far higher. Over 8 eV ε₁ often grazes zero, so the plasmon can be many eV wide, and another zero could have counted. Its energy hasn't been tested against measurement."], "structure": {"cell": {"a": 7.151, "b": 7.417, "c": 10.291}, "sites": [["Co", "4c", 0.25, 0.25, 0.25], ["Pd", "4a", 0, 0, 0], ["Pd", "4e", 0, 0.25, 0.6304], ["Se", "8h", 0, 0.0351, 0.2445], ["Se", "8i", 0.2347, 0.25, 0.0193]], "relaxed_in": "r²SCAN", "starting_structure": "a calculated one from the Alexandria database"}, "values": {"unscreened_plasma_energy_of_free_electrons_eV": 2.85, "least_unscreened_plasma_energy_over_polarisations_eV": 2.68, "polarisation_of_plasmon_and_onset": "along b", "lowest_plasmon_eV": 19.67, "interband_onset_eV": null, "reflectance_percent": {"450 nm": 50, "550 nm": 53, "633 nm": 50, "650 nm": 50}, "permittivity_at_633_nm": {"ε1": 2.9, "ε2": 19}, "interband_ε2": {"0.5 eV": 32, "0.75 eV": 39, "1 eV": 27, "1.25 eV": 26, "1.5 eV": 23, "2 eV": 19, "3 eV": 12, "5 eV": 3.9}, "colour_CIELAB": {"L*": 77, "a*": -1, "b*": 3, "C*": 3}, "sunlight_absorbed_by_an_opaque_piece_percent": 46, "daylight_through_a_10_nm_film_percent": 25, "width_of_hyperbolic_range_eV": 0.0, "absorption_of_a_small_sphere_in_water_um2_per_um3": {"400 to 700 nm": 17, "700 to 1350 nm": 5.5}, "mean_interband_ε2_from_800_to_2500_nm": 29}, "ground_state": {"method": "r²SCAN", "program": "dft", "energy_above_hull_meV_per_atom": 20, "magnetic_order": "none"}, "notes_on_the_results": {"notes": ["The free electrons' plasma energy is 2.85 eV (2.7 along a, 3.1 along b and 2.8 along c). The plasmon is given for light polarised along b, where the crystal conducts best. That polarisation's ε₁ first rises through zero at 0.65 eV, but with an ε₂ of 23 that is too damped to count as a plasmon. The lowest zero that is sharp, or has little loss, is the plasmon at 19.67 eV. By axis, the lowest plasmons are: none under 8 eV (a zero at 0.39 eV is too damped) along a, none under 8 eV (a zero at 0.65 eV is too damped) along b and 5.26 eV (a zero at 0.36 eV is too damped) along c.", "Up to 8 eV, the mean ε₂ of the transitions between bands has local peaks of 40 at 0.7 eV and 5.1 at 7.1 eV. For light polarised along b, the ε₂ of the transitions between bands is already over 1 at 0.3 eV, the lowest energy that is looked at, so no onset is given. A clear window, in which it stays under 1 just above the plasmon, is looked for only where the plasmon lies under 5 eV.", "Between 0.5 and 5 eV, a small sphere of it in water absorbs with its most prominent peak at 4.31 eV, where its cross-section for each volume is 95 μm² per μm³ and ε is −2.0 + 4.0i for the polarisation that absorbs most. The sphere's plasmon needs ε₁ near −3.5 and a small ε₂.", "From 2.33 eV to 2.88 eV, ε₁ is negative for one polarisation and positive for another, and that is the widest of several such stretches. But to count as hyperbolic it has to be larger in size than ε₂ in both, and no such range is 0.05 eV wide. Within that stretch it comes nearest at 2.62 eV, where ε is −1.7 + 12i along a, 1.6 + 13i along b and 0.42 + 17i along c."]}, "run_times": {"this_property": ["r²SCAN single point with independent-particle optics (14 atoms, 6×6×6 k-mesh, 228 bands, k·p interpolation between the k-points): 5.8 min on 4 vCPUs (Intel Xeon)."]}}